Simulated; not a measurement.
{"formula": "Ti2GaN", "space_group": "P6_3/mmc", "property": "surface energy and work function", "of": {"face": "(1 0 -1 0)", "termination": "half a plane of N, with Ti2Ga at 0.87 Å beneath it as cut"}, "method": {"name": "r²SCAN on a slab", "program": "dft", "known_error": "In our r²SCAN tests, work functions were 0.2 eV too low on average and up to 0.7 (37 faces of 16 crystals), and five elements' mean surface energies within 21% of measurement; compounds' are untested."}, "notes": ["The surface stress is rough: in our test on one face of a metal, it went from 0.8 to 1.9 N/m with the mesh and the thickness.", "The cut leaves half of one plane on each side, and a face that ends in a whole plane can have very different values.", "The cut breaks 25.2 Ti–Ti (2.88 to 3.00 Å), 15.1 Ti–N (2.08 Å), 10.1 Ga–Ga (3.00 Å) and 10.1 Ti–Ga (2.77 Å) bonds per nm², for the two new faces together.", "The slab is bare and stoichiometric. A learned potential (PET-OMat) chose its cut and starting positions, from which r²SCAN relaxed it. A reconstruction may have been missed, and no other thickness was tried."], "structure": {"cell": {"a": 2.997, "c": 13.263}, "sites": [["Ti", "4f", "1/3", "2/3", 0.5869], ["Ga", "2c", "1/3", "2/3", 0.25], ["N", "2a", 0, 0, 0]], "relaxed_in": "r²SCAN", "starting_structure": "a calculated one from the Materials Project", "slab": {"atoms": 64, "thickness_A": 10.4, "surface_cell": {"a": 5.99, "b": 13.26, "gamma": 90.0}}}, "values": {"surface_energy_J_per_m2": 2.27, "work_function_eV": 4.35, "tensile_surface_stress_averaged_over_directions_N_per_m": 0.4, "outer_atoms_move_out_from_slab_middle_A": {"N": -0.15}}, "ground_state": {"method": "r²SCAN", "program": "dft", "energy_above_hull_meV_per_atom": 0, "magnetic_order": "none"}, "notes_on_the_results": {"notes": ["Another cut of this face gives 2.37 J/m², as the mean of its two sides."]}, "run_times": {"this_property": ["The learned potential PET-OMat, first guess at the structure, which DFT may not use (8 atoms): 14 s on 4 vCPUs (Intel Xeon).", "The learned potential PET-OMat, screening and relaxations of candidate slabs, 3 runs (at most 112 atoms): from 30 s (1 face) to 4.3 min (13 faces) on 16 vCPUs (AMD EPYC), summing to 5.5 min.", "r²SCAN relaxation in a fixed cell, 4 runs (cell with vacuum): from 3.8 min (32 atoms, 39 k-points, 5 steps) to 27 min (80 atoms, 21 k-points, 7 steps) on 16 vCPUs, summing to 48 min.", "r²SCAN relaxation in a fixed cell (8 atoms, 169 k-points, cell with vacuum, 4 steps): 32 s on 4 vCPUs (AMD EPYC).", "r²SCAN single point, 6 runs: from 69 s (16 atoms, 1,250 k-points) to 6.6 min (80 atoms, 40 k-points, cell with vacuum) on 16 vCPUs, summing to 17 min.", "r²SCAN single point, 4 runs (8 atoms): from 12 s (1,805 k-points) to 3.4 min (1,976 k-points) on 4 vCPUs, summing to 4.9 min.", "Together these used 19 vCPU-hours.", "These runs were for 5 cuts of its faces together."]}}